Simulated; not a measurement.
{"material": "amorphous Zr₀.₇Ti₀.₃O₂ on Si", "family": "amorphous insulators on silicon, germanium and other cubic channels", "design": {"channel": "Si", "host": "Zr", "guest": "Ti", "share": 0.3, "nitrogen": 0}, "what": "one cell of amorphous Zr₀.₇Ti₀.₃O₂", "formula": "Ti10Zr23O66", "method": "Quenched from the melt with the learned potential PET-MAD, which also gave the vibrations, and relaxed with its cell in r²SCAN (our DFT code). The gap with vibrations is from one snapshot, so its difference from the gap at rest is noisy. A gap is at Γ. It passes over one filled level for every 20 anions, and up to as many empty ones that are spread over fewer than ten atoms. The optical permittivity is from r²SCAN in VASP.", "check_against_measurements": {"summary": "This method failed its check, against internal photoemission from one group on 12 channels and photoemission from seven groups on silicon. Between channels, a change in the insulator's conduction edge over the channel's valence edge was 0.68 eV off (root mean square), where 0.5 was allowed and predicting no change gives 0.70. A change of insulator was 0.69 eV off for electrons, against 0.64, and 0.87 for holes, against 0.92. Without silica, both were about twice as far off as predicting no change. Against internal photoemission, the conduction edges of insulators other than silica lay 0.5 eV too low on silicon, on average, and 0.5 eV too high on germanium. Barriers for holes were 0.7 eV too high on average, and Al₂O₃'s and HfO₂'s on silicon 0.9 to 2.3 eV too high. Nine of the alloy channels weren't compared, SiGe among them. The channel's gap, which the barrier for electrons subtracts, is unchecked, as are the density, the permittivity and the bonds.", "properties": {}}, "caveats": ["By our own rule, a cell is partly crystallised if its cations' strongest Bragg peak is over half a perfect crystal's. Glassy ones have 0.15 to 0.4 of it, and some lie between.", "The hybrid's gaps of these glasses can miss those of real films by about 2 eV either way. Silica's is 9.9 eV against a measured 8.9 (Afanas'ev and Stesmans, 2000)."], "quench_ps": 14.1, "partly_crystallised": false, "density_g_cm3": 4.782, "optical_permittivity_zz": 4.665, "gap_ev": {"r2scan": 3.781, "hse06": 5.012, "dielectric_dependent_pbe0": 5.434, "dielectric_dependent_pbe0_with_vibrations": 5.273}, "cations": {"Ti": {"anions_around": 5.8, "median_bond_angstrom": 1.924}, "Zr": {"anions_around": 6.435, "median_bond_angstrom": 2.128}}, "largest_force_left_ev_angstrom": 0.054, "structure_from_learned_potential": {"lattice_angstrom": [[10.943, 0.0, 0.0], [0.0, 10.943, 0.0], [0.0, 0.0, 10.943]], "sites_fractional": [["O", 0.8721, 0.9878, 0.3652], ["O", 0.3753, 0.5377, 0.8276], ["O", 0.906, 0.1042, 0.688], ["Ti", 0.5019, 0.0656, 0.8897], ["Ti", 0.3819, 0.7253, 0.066], ["O", 0.545, 0.9009, 0.8501], ["Zr", 0.7365, 0.6478, 0.6528], ["Ti", 0.8814, 0.0808, 0.4975], ["O", 0.3158, 0.3041, 0.8216], ["O", 0.0966, 0.9447, 0.968], ["Zr", 0.6374, 0.93, 0.6786], ["O", 0.4417, 0.5783, 0.4735], ["O", 0.5692, 0.5705, 0.68], ["Ti", 0.0266, 0.0135, 0.1195], ["O", 0.632, 0.0232, 0.0178], ["O", 0.2632, 0.7675, 0.5997], ["O", 0.4582, 0.1443, 0.2662], ["Zr", 0.1443, 0.7687, 0.9186], ["O", 0.0862, 0.9388, 0.2514], ["O", 0.0154, 0.3024, 0.5986], ["Zr", 0.2429, 0.1569, 0.9411], ["Zr", 0.6995, 0.8438, 0.9688], ["O", 0.7786, 0.9287, 0.8084], ["O", 0.3442, 0.0748, 0.8077], ["O", 0.0173, 0.3982, 0.1286], ["O", 0.2426, 0.4189, 0.3096], ["O", 0.3141, 0.1012, 0.5365], ["O", 0.5972, 0.47, 0.9289], ["Zr", 0.4304, 0.4094, 0.9677], ["O", 0.7325, 0.7986, 0.5601], ["Zr", 0.952, 0.9893, 0.8378], ["O", 0.6852, 0.7206, 0.8121], ["Ti", 0.6959, 0.6824, 0.2055], ["O", 0.9165, 0.5977, 0.6799], ["Ti", 0.9551, 0.244, 0.7636], ["Zr", 0.1, 0.7144, 0.6168], ["Zr", 0.9083, 0.5384, 0.0892], ["O", 0.9253, 0.1403, 0.164], ["O", 0.128, 0.2187, 0.3581], ["Zr", 0.7144, 0.8993, 0.385], ["O", 0.7239, 0.5087, 0.5184], ["O", 0.0765, 0.1496, 0.8454], ["Zr", 0.4902, 0.6986, 0.8055], ["Zr", 0.2362, 0.4575, 0.7361], ["Zr", 0.5114, 0.9947, 0.1772], ["Zr", 0.8524, 0.3729, 0.5381], ["O", 0.7893, 0.7306, 0.3472], ["O", 0.197, 0.7462, 0.095], ["O", 0.5506, 0.09, 0.7095], ["O", 0.6844, 0.0937, 0.2323], ["O", 0.7235, 0.0225, 0.5358], ["O", 0.2637, 0.8825, 0.3912], ["O", 0.3067, 0.6672, 0.3204], ["O", 0.971, 0.4691, 0.4242], ["O", 0.4984, 0.8013, 0.6422], ["O", 0.366, 0.5563, 0.0903], ["Zr", 0.1609, 0.765, 0.277], ["Ti", 0.9219, 0.6185, 0.354], ["O", 0.5199, 0.3298, 0.6193], ["O", 0.0133, 0.6434, 0.2203], ["Zr", 0.3951, 0.1964, 0.6654], ["O", 0.4845, 0.3719, 0.1497], ["O", 0.8557, 0.4675, 0.9236], ["O", 0.5465, 0.3915, 0.3757], ["O", 0.0383, 0.8396, 0.7612], ["O", 0.2702, 0.3142, 0.0435], ["O", 0.8095, 0.344, 0.7227], ["O", 0.8188, 0.2311, 0.4411], ["O", 0.6645, 0.8549, 0.1879], ["O", 0.5486, 0.6299, 0.2421], ["O", 0.1528, 0.1282, 0.1074], ["O", 0.0454, 0.0211, 0.5231], ["O", 0.8438, 0.1877, 0.9075], ["O", 0.0685, 0.3984, 0.8114], ["O", 0.1593, 0.5361, 0.5753], ["O", 0.0359, 0.7214, 0.4375], ["O", 0.8011, 0.5357, 0.2393], ["Ti", 0.9784, 0.5384, 0.8269], ["Zr", 0.1847, 0.0479, 0.4237], ["O", 0.1397, 0.6223, 0.7857], ["O", 0.8724, 0.9623, 0.0225], ["O", 0.328, 0.7649, 0.9006], ["O", 0.7776, 0.6898, 0.0559], ["Zr", 0.1522, 0.3021, 0.1854], ["O", 0.3993, 0.0685, 0.0275], ["Zr", 0.1456, 0.3802, 0.4708], ["Zr", 0.3987, 0.7717, 0.4687], ["Zr", 0.5914, 0.2645, 0.2488], ["Ti", 0.7819, 0.1223, 0.0859], ["O", 0.0053, 0.6431, 0.9622], ["O", 0.7132, 0.2801, 0.088], ["O", 0.5378, 0.7272, 0.9951], ["O", 0.5429, 0.239, 0.9013], ["Ti", 0.5515, 0.4664, 0.5389], ["O", 0.3996, 0.853, 0.1681], ["O", 0.2751, 0.3389, 0.5921], ["Zr", 0.4153, 0.5081, 0.2783], ["Zr", 0.7083, 0.3309, 0.8966], ["O", 0.528, 0.8896, 0.3962]]}, "structure_after_r2scan": {"lattice_angstrom": [[10.514, -0.211, -0.341], [-0.211, 10.998, 0.06], [-0.341, 0.06, 10.925]], "sites_fractional": [["O", 0.9159, 0.022, 0.3991], ["O", 0.3734, 0.5042, 0.832], ["O", 0.8754, 0.13, 0.7057], ["Ti", 0.5155, 0.052, 0.874], ["Ti", 0.399, 0.721, 0.0971], ["O", 0.5574, 0.8965, 0.8371], ["Zr", 0.728, 0.6676, 0.6488], ["Ti", 0.8881, 0.1228, 0.5284], ["O", 0.2635, 0.2617, 0.7856], ["O", 0.1389, 0.9483, 0.9325], ["Zr", 0.6288, 0.9328, 0.649], ["O", 0.4393, 0.5743, 0.4884], ["O", 0.5965, 0.533, 0.714], ["Ti", 0.0393, 0.0068, 0.0863], ["O", 0.6555, 0.0331, 0.0104], ["O", 0.2817, 0.7531, 0.6103], ["O", 0.4765, 0.1378, 0.2726], ["Zr", 0.1624, 0.7573, 0.9111], ["O", 0.0612, 0.9278, 0.2299], ["O", 0.9972, 0.2759, 0.5471], ["Zr", 0.2445, 0.1321, 0.9286], ["Zr", 0.7331, 0.8548, 0.9454], ["O", 0.7909, 0.9196, 0.7706], ["O", 0.3464, 0.0548, 0.7948], ["O", 0.0046, 0.3998, 0.1127], ["O", 0.2318, 0.4069, 0.2931], ["O", 0.2857, 0.1031, 0.5273], ["O", 0.5866, 0.5016, 0.9476], ["Zr", 0.4271, 0.4032, 0.0069], ["O", 0.7643, 0.8163, 0.5541], ["Zr", 0.98, 0.9806, 0.7824], ["O", 0.7114, 0.704, 0.8314], ["Ti", 0.6865, 0.7047, 0.1918], ["O", 0.9119, 0.5976, 0.6652], ["Ti", 0.9159, 0.2522, 0.8129], ["Zr", 0.1052, 0.6957, 0.6109], ["Zr", 0.8923, 0.5403, 0.0784], ["O", 0.9513, 0.1482, 0.1267], ["O", 0.1183, 0.2016, 0.3447], ["Zr", 0.7424, 0.9174, 0.3875], ["O", 0.706, 0.5257, 0.5154], ["O", 0.0449, 0.1474, 0.8758], ["Zr", 0.5149, 0.656, 0.8432], ["Zr", 0.2241, 0.4362, 0.7333], ["Zr", 0.5199, 0.0046, 0.1666], ["Zr", 0.847, 0.3983, 0.5316], ["O", 0.7997, 0.7463, 0.3374], ["O", 0.2069, 0.7503, 0.0925], ["O", 0.5547, 0.0926, 0.7087], ["O", 0.7068, 0.096, 0.2381], ["O", 0.7277, 0.047, 0.5276], ["O", 0.2465, 0.8852, 0.4036], ["O", 0.3053, 0.668, 0.3266], ["O", 0.9664, 0.472, 0.4066], ["O", 0.5409, 0.7532, 0.6507], ["O", 0.3568, 0.5512, 0.1015], ["Zr", 0.1595, 0.7696, 0.269], ["Ti", 0.9174, 0.6221, 0.3402], ["O", 0.5334, 0.3225, 0.6618], ["O", 0.0147, 0.6405, 0.2119], ["Zr", 0.3807, 0.1901, 0.6605], ["O", 0.4959, 0.3777, 0.18], ["O", 0.8317, 0.4782, 0.906], ["O", 0.5213, 0.3767, 0.4054], ["O", 0.0526, 0.8155, 0.746], ["O", 0.2579, 0.3051, 0.0255], ["O", 0.8062, 0.357, 0.7066], ["O", 0.7633, 0.2661, 0.4375], ["O", 0.6595, 0.8734, 0.2158], ["O", 0.5324, 0.6458, 0.2441], ["O", 0.1831, 0.1075, 0.1077], ["O", 0.0389, 0.0244, 0.5969], ["O", 0.7879, 0.2341, 0.9156], ["O", 0.0454, 0.3899, 0.807], ["O", 0.1412, 0.5156, 0.5747], ["O", 0.0416, 0.7232, 0.4317], ["O", 0.7822, 0.5508, 0.2265], ["Ti", 0.9684, 0.5383, 0.8195], ["Zr", 0.137, 0.0306, 0.4333], ["O", 0.1448, 0.6056, 0.7862], ["O", 0.9058, 0.9449, 0.9773], ["O", 0.3523, 0.7349, 0.9158], ["O", 0.8005, 0.7205, 0.0662], ["Zr", 0.1303, 0.2799, 0.1665], ["O", 0.4132, 0.059, 0.0135], ["Zr", 0.1417, 0.3664, 0.4516], ["Zr", 0.4009, 0.7655, 0.4774], ["Zr", 0.617, 0.2623, 0.2887], ["Ti", 0.7774, 0.1614, 0.091], ["O", 0.0068, 0.6391, 0.9548], ["O", 0.726, 0.3023, 0.1389], ["O", 0.5641, 0.74, 0.0269], ["O", 0.5185, 0.2646, 0.9073], ["Ti", 0.539, 0.4553, 0.5535], ["O", 0.4036, 0.8597, 0.1894], ["O", 0.2934, 0.3502, 0.5737], ["Zr", 0.41, 0.5037, 0.2921], ["Zr", 0.6525, 0.3744, 0.8294], ["O", 0.5466, 0.894, 0.4584]]}, "run_times": ["r²SCAN and HSE06 on the channel's crystal in our DFT code (8 atoms): 26 s on 16 vCPUs (Intel Xeon).", "melt, quench and vibrations of the glass with PET-MAD, 6 runs (99 atoms): 1,515 to 1,631 s each on 4 vCPUs (AMD EPYC).", "r²SCAN relaxation of the glass in our DFT code, 6 runs (99 atoms): 95 to 451 s each on 16 vCPUs (AMD EPYC, Intel Xeon).", "levels of the glass in our DFT code, once with HSE06 and twice with dielectric-dependent PBE0, 6 runs (99 atoms): 178 to 382 s each on 16 vCPUs (AMD EPYC, Intel Xeon).", "melt and quench of the insulator on the channel with PET-MAD, 10 runs (215 atoms): 474 to 1,211 s each on 16 vCPUs (AMD EPYC, Intel Xeon).", "r²SCAN relaxation of the stack in our DFT code, 10 runs (215 atoms): 147 to 498 s each on 16 vCPUs (AMD EPYC, Intel Xeon)."]}